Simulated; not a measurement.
{"property": "hyperfine couplings of a paramagnetic defect, as ESR and ENDOR would see them", "host": "silicon", "formula": "Si", "defect": "Mn on a site of Si", "symbol": "Mn_Si", "charge": 1, "spin_S": "1", "method": "Every coupling is calculated by DFT, and not measured, in the plane-wave PAW program VASP 6.6.1 (a patched build), with the tensors as in Szász, Hornos, Marsman and Gali (Phys. Rev. B 88, 075202). Each is under its method's name: the screened hybrid HSE06; DD-PBE0, an unscreened hybrid with a share of 1/ε∞ = 0.089 of exact exchange (with ε∞ from HSE06 in our DFT code); the meta-GGA r²SCAN; or the GGA PBEsol. With less exact exchange a trapped carrier tends to spread further. The cell has 216 sites, on r²SCAN's lattice from our DFT code, with the Γ point alone, a cutoff of 400 eV and the PAW files Mn_pv and Si_GW. The starting structure and the spin came from an earlier search over sites, shapes and spins, in r²SCAN and HSE06 in our DFT code. HSE06 relaxed it at that spin, aiming at forces under 0.05 eV/Å. Each method was then made self-consistent at that one structure and spin, from HSE06's orbitals. To show the one k-point's error, which is probably smaller in the hybrids, PBEsol was also run on a 2×2×2 Monkhorst–Pack mesh. The contact term includes VASP's perturbative term for the core's polarisation at Mn, which VASP finds with a GGA's potential in every method. It leaves out the frozen core's polarisation at Si. No zero-field splitting is given, since this method can't give one for spins on heavier atoms or on separate anions. The calculation is scalar-relativistic, with no spin–orbit coupling, and so has no g shift and no orbital term. It has no vibrations either. Nuclear spins, moments and abundances are from EasySpin's table, after Stone (IAEA INDC(NDS)-0658 and 0650).", "lab_check": "For transition-metal guests' own nuclei, the method missed its check against 28 measured couplings: HSE06's median error in a coupling's size was 39%, with 8 within 30%. DD-PBE0's was 39%, r²SCAN's 51% and PBEsol's 48%. Even the 16 d³ and d⁵ ions of V to Fe, which have little orbital moment, were all too small in size in HSE06, by 30 to 57%. The 5 d⁷ and d⁸ ions of Co, Ni and Cu, whose orbital term is left out, were all too large, by 15 to 216%. For nuclei other than transition-metal guests' own, the method passed its check against 73 measured couplings of 45 centres: HSE06's median error in a coupling's size was 7%, with 65 within 30%. DD-PBE0's was 7%, r²SCAN's 10% and PBEsol's 19%. HSE06's median error in 16 measured quadrupole couplings' sizes was 8%, and 58 of 71 centres had the point group of their source's model. Signs weren't checked, and many of the measured values were read from abstracts or from others' tables. Another 8 measured centres have no finished calculation.", "known_error": "In tests in HSE06 on a few centres, the largest coupling of the atom with the most spin changed by up to 7% in a cell twice as large (5 centres, in SiC, AlN, Si₃N₄ and HfO₂), by up to 3% with a higher cutoff and finer grids (9 centres), and by under 1% when relaxed further (10). In the first two of those tests, weaker couplings changed by up to 11% and 6%. All of those were at the Γ point. For five more centres in smaller cells of InGaZnO₄, In₂O₃ and ZnO, three of them at a mean-value point, the higher cutoff and finer grids changed none by over 4%. In narrower gaps the spin reaches further, and the errors are larger: for Se⁺ in Si, in PBEsol, 512 sites on a mesh changed the nearest Si's coupling by about 20%, and a weaker one by over a factor of two. Each PAW file was tested on a few small radicals or free ions, against all-electron X2C in PySCF in the same functional, with the coupling's operator by our own code. Each isotope below has VASP's error in a for the worst test with s-like spin, and for the worst with pure p or d spin, whose a comes from polarisation alone, where there was such a test. Those errors are percentages of the all-electron HSE06 value, and a positive one lies on the side away from zero. With p or d spin, much of r²SCAN's and PBEsol's difference from HSE06 in a is this error in the core's treatment, so b and the atoms' spins compare the functionals more fairly. The field gradients weren't tested in that way. Quadrupole couplings of B, Zn, Ga, Ge and In may be somewhat off. Searching 47 defects again, with three times the random moves, found a state that was over 0.1 eV lower at 5 of their 154 stable charges (3%), all in oxides.", "definitions": "Couplings are for H = S·A·I, with the state's whole spin S, and include the sign of the isotope's magnetic moment. The isotropic part a is the contact term. The axial part b is half of the dipolar principal value of largest size, so an axial tensor has a + 2b along its axis and a − b across it. At g = 2, 28.0 MHz splits a line by 1 mT. Vzz is the electric field gradient's principal value of largest size, and η is |Vxx − Vyy|/|Vzz|. In the methods other than HSE06, b and Vzz are from the principal values whose axes lie nearest to HSE06's. An atom's spin is the net spin, in electrons, of all the space that is nearer to it than to any other atom, so a vacancy's is shared among its neighbours. The parts by angular momentum are those within its PAW sphere, which misses much of a diffuse orbital and can take in some of a neighbour's. Places are in Å from the defect's middle. They and the axes are in the Cartesian frame of the primitive cell below. A small v is a vacancy.", "notes": ["In HSE06 the opposed spins add to -1.74, with up to -0.26 on one atom. If that is a further unpaired electron, and not just polarisation, one determinant isn't a pure spin state, and these couplings lack the projection on to one, which can change them by a third or more.", "Spin lies in the d shell of Mn. Except in high-spin d⁵ and octahedral d³, the missing orbital term can change its couplings by up to a factor of three, or even their sign."], "structure_in_HSE06": {"in_words": "One Mn lies on a 4-fold site of Si, with 4 Si at 2.48 to 2.49 Å.", "atoms_as_element_x_y_z_spin": ["Mn 0.00 0.00 0.00 4.03", "Si 1.43 1.43 1.45 -0.26", "Si 1.42 -1.45 -1.43 -0.26", "Si -1.45 1.42 -1.43 -0.26", "Si -1.44 -1.44 1.44 -0.26"]}, "spin_on_all_atoms_by_element": {"HSE06": {"Mn": 4.03, "Si": -2.03}, "DD-PBE0": {"Mn": 3.62, "Si": -1.62}, "r²SCAN": {"Mn": 3.7, "Si": -1.7}, "PBEsol": {"Mn": 3.23, "Si": -1.23}, "PBEsol on the mesh": {"Mn": 3.21, "Si": -1.21}}, "isotopes": {"⁵⁵Mn": {"I": "5/2", "γ/2π_MHz/T": 10.529, "Q_barn": 0.33, "natural_abundance_percent": 100.0, "tests_on_radicals": {"with pure d spin": {"all_electron_a_in_HSE06_MHz": -291, "VASP's_error_percent": {"HSE06": -9, "r²SCAN": 13, "PBEsol": 0}}}}, "²⁹Si": {"I": "1/2", "γ/2π_MHz/T": -8.465, "natural_abundance_percent": 4.6832, "tests_on_radicals": {"with s-like spin": {"all_electron_a_in_HSE06_MHz": -416, "VASP's_error_percent": {"HSE06": 1, "r²SCAN": -5, "PBEsol": 2}}, "with pure p spin": {"all_electron_a_in_HSE06_MHz": -145, "VASP's_error_percent": {"HSE06": 3, "r²SCAN": -15, "PBEsol": 8}}, "VASP's_error_in_b_in_HSE06_percent": -1}}}, "about_the_shells": "No symmetry was imposed on the runs. The approximate point group has those of the crystal's operations that keep the nearby atoms within 0.07 Å (0.2 Å in a flexible network, if its bonds match), and the main spins and their couplings within 15%, in HSE06 or on a mesh if one was run. Spins and tensors are averaged over it, since the supercell and its k-point often have less symmetry than the defect. Where they split like nuclei by more than that, the group found is too low. A shell is the nuclei of one element that lie about as far from the defect's middle and whose principal values match within about 5% of the largest, by symmetry or by chance. Its values are their mean, and its place, neighbours and axis are those of one of them. Only the defect's own atoms, those with the most spin and the most strongly coupled are given, and none that lies nearly as close to the defect's image in the next cell. The values are for one frozen structure, whose spin can be gathered on fewer atoms than ESR finds. A real centre that hops or tunnels between like distortions shows their average, and one on another of the host's sites may differ.", "approximate_point_group": "Td", "shells": [{"nucleus": "⁵⁵Mn", "count": 1, "role": "the defect's own and the one with the most spin in HSE06", "place_Å": "0.00 0.00 0.00", "neighbours": "4 Si at 2.48 to 2.49 Å", "spin_on_each_atom": {"HSE06": 4.027, "DD-PBE0": 3.622, "r²SCAN": 3.701, "PBEsol": 3.234, "PBEsol on the mesh": 3.205}, "spin_in_its_sphere_in_HSE06": {"s": 0.044, "p": -0.048, "d": 3.892}, "isotropic_a_MHz": {"HSE06": -44.3, "DD-PBE0": -39.3, "r²SCAN": 58.4, "PBEsol": -44.3, "PBEsol on the mesh": -40.5}, "core's_part_of_a_in_HSE06_MHz": -504, "axial_b_MHz": {"HSE06": 0.0, "DD-PBE0": 0.0, "r²SCAN": 0.0, "PBEsol": 0.0, "PBEsol on the mesh": 0.0}, "principal_values_in_HSE06_MHz": [-44.3, -44.3, -44.3], "quadrupole_coupling_eQVzz/h_MHz": {"HSE06": 0.0, "DD-PBE0": 0.0, "r²SCAN": 0.0, "PBEsol": 0.0, "PBEsol on the mesh": 0.0}}, {"nucleus": "²⁹Si", "count": 4, "place_Å": "1.42 -1.45 -1.43", "from_the_nearest_atom_with_the_most_spin_Å": 2.49, "neighbours": "3 Si at 2.35 Å and 1 Mn at 2.49 Å", "spin_on_each_atom": {"HSE06": -0.263, "DD-PBE0": -0.189, "r²SCAN": -0.199, "PBEsol": -0.121, "PBEsol on the mesh": -0.139}, "spin_in_its_sphere_in_HSE06": {"s": -0.015, "p": -0.122, "d": 0.001}, "isotropic_a_MHz": {"HSE06": 55.6, "DD-PBE0": 44.9, "r²SCAN": 55.1, "PBEsol": 39.6, "PBEsol on the mesh": 40.7}, "axial_b_MHz": {"HSE06": 16.0, "DD-PBE0": 11.5, "r²SCAN": 11.9, "PBEsol": 7.27, "PBEsol on the mesh": 8.5}, "principal_values_in_HSE06_MHz": [87.7, 39.6, 39.6], "axis_of_b_in_HSE06": "0.58 -0.58 -0.58"}, {"nucleus": "²⁹Si", "count": 12, "place_Å": "-0.03 -2.75 -2.73", "from_the_nearest_atom_with_the_most_spin_Å": 3.88, "neighbours": "4 Si at 2.35 to 2.36 Å", "spin_on_each_atom": {"HSE06": -0.018, "DD-PBE0": -0.014, "r²SCAN": -0.012, "PBEsol": -0.009, "PBEsol on the mesh": -0.009}, "spin_in_its_sphere_in_HSE06": {"s": 0.001, "p": -0.006, "d": -0.002}, "isotropic_a_MHz": {"HSE06": -5.88, "DD-PBE0": -6.07, "r²SCAN": -5.23, "PBEsol": -6.16, "PBEsol on the mesh": -5.07}, "axial_b_MHz": {"HSE06": 0.75, "DD-PBE0": 0.46, "r²SCAN": 0.45, "PBEsol": 0.24, "PBEsol on the mesh": 0.17}, "principal_values_in_HSE06_MHz": [-6.79, -6.46, -4.38], "axis_of_b_in_HSE06": "0.12 0.70 0.70"}, {"nucleus": "²⁹Si", "count": 12, "place_Å": "-4.11 4.09 -1.36", "from_the_nearest_atom_with_the_most_spin_Å": 5.95, "neighbours": "4 Si at 2.36 Å", "spin_on_each_atom": {"HSE06": -0.025, "DD-PBE0": -0.019, "r²SCAN": -0.02, "PBEsol": -0.014, "PBEsol on the mesh": -0.015}, "spin_in_its_sphere_in_HSE06": {"s": -0.001, "p": -0.011, "d": -0.001}, "isotropic_a_MHz": {"HSE06": 3.17, "DD-PBE0": 1.81, "r²SCAN": 3.47, "PBEsol": 1.13, "PBEsol on the mesh": 2.08}, "axial_b_MHz": {"HSE06": 1.73, "DD-PBE0": 1.29, "r²SCAN": 1.34, "PBEsol": 0.84, "PBEsol on the mesh": 0.94}, "principal_values_in_HSE06_MHz": [6.63, 1.46, 1.41], "axis_of_b_in_HSE06": "0.62 -0.62 0.49"}, {"nucleus": "²⁹Si", "count": 12, "place_Å": "5.44 5.44 0.00", "from_the_nearest_atom_with_the_most_spin_Å": 7.69, "neighbours": "4 Si at 2.36 Å", "spin_on_each_atom": {"HSE06": -0.011, "DD-PBE0": -0.009, "r²SCAN": -0.01, "PBEsol": -0.007, "PBEsol on the mesh": -0.007}, "spin_in_its_sphere_in_HSE06": {"p": -0.005}, "isotropic_a_MHz": {"HSE06": 1.23, "DD-PBE0": 0.78, "r²SCAN": 1.48, "PBEsol": 0.58, "PBEsol on the mesh": 1.42}, "axial_b_MHz": {"HSE06": 0.79, "DD-PBE0": 0.65, "r²SCAN": 0.69, "PBEsol": 0.49, "PBEsol on the mesh": 0.38}, "principal_values_in_HSE06_MHz": [2.8, 0.48, 0.4], "axis_of_b_in_HSE06": "0.68 0.68 -0.28"}], "agreement_between_methods": {"about": "Each is against HSE06. The overlap is 1 − Σ|s − s′|/Σ(|s| + |s′|) over all atoms, and is 1 where their spins are the same. The counts and the mean are over the shells above that have a principal value of 5 MHz or more in HSE06, and the mean is of the changes' sizes, in the principal value whose axis lies nearest to that of HSE06's largest.", "DD-PBE0": {"overlap_of_the_atoms'_spins": 0.92, "shells_with_the_same_sign_of_a": "4 of 4", "same_strongest_shell": true, "mean_change_in_the_largest_principal_value_percent": 17}, "r²SCAN": {"overlap_of_the_atoms'_spins": 0.93, "shells_with_the_same_sign_of_a": "3 of 4", "same_strongest_shell": true, "mean_change_in_the_largest_principal_value_percent": 65}, "PBEsol": {"overlap_of_the_atoms'_spins": 0.83, "shells_with_the_same_sign_of_a": "4 of 4", "same_strongest_shell": true, "mean_change_in_the_largest_principal_value_percent": 25}}, "host_crystal": {"space_group": "Fd-3m", "primitive_cell_Å": ["0.0000 2.7221 -2.7221", "-2.7221 -2.7221 0.0000", "0.0000 2.7221 2.7221"], "supercell_matrix": [[-3, -6, -3], [-3, 0, 3], [-3, 0, -3]], "nearest_image_Å": 16.3}, "run_times": ["a rough start in PBEsol or PBEsol+U, an HSE06 relaxation, and the couplings in HSE06 and then in the three other methods, and in PBEsol on a mesh, in VASP (216 atoms): 19,118 s on 32 vCPUs (AMD EPYC)."]}